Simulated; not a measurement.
{"subject": "Diffusion of Cu as an interstitial, at charge +1, along the (011) twin boundary of HfO2 (monoclinic)", "series": ["Interstitials diffusing along the (011) twin boundary of HfO2 (monoclinic), in which the moving element or its charge changes", "Diffusion of Cu as an interstitial, at charge +1, along grain boundaries of HfO2 (monoclinic), in which the boundary changes"], "method": "Plane-wave PAW r²SCAN, at a cutoff of 540 eV, with no spin–orbit coupling, zero-point energy, tunnelling or entropy. The periodic cell has 324 sites and one defect, 9.5 Å from its images. Its size is fixed, as are the atoms at its second boundary, 17.1 Å away on one side and 15.7 Å on the other side. The perfect crystal's cell has 240 sites, and meshes that are about as dense. A learned potential proposed the defect's forms and the hops between them, some of several atoms at once, within about 4.5 Å of the boundary. An optimiser of ours then relaxed on r²SCAN's forces the forms that might be lowest, and the forms and saddles of the lowest routes, aiming at 0.03 eV/Å, on 2 k-points and with a Gaussian smearing of 0.01 eV. Those runs had no spin. For some lesser hop it found only a path that stays under the route's top, and no saddle. Hops in which atoms pass from site to site in a ring round the cell were left out. Each relaxed hop was traced from end to end, in steps that move no atom by more than about 0.7 Å, so a short one may have no points but its ends and its top. No frequencies were calculated. Each energy is a single point on 2 k-points, with a search for lower electronic states, extrapolated from a smearing of 0.01 eV. In the hybrids that search is the program's lighter one. The other methods are such single points on r²SCAN's deciding structures, on 2 k-points, scaled to their own volume of HfO2: HSE06 (510 eV, lengths × 1), DD-PBE0 (510 eV, lengths × 1.001) and PBEsol (510 eV, lengths × 0.9974). Lengths, charges and moments are r²SCAN's. DD-PBE0 is a dielectric-dependent hybrid, whose share of exact exchange, 0.22, is one over r²SCAN's electronic permittivity of the host. The cell's charge is fixed, on a uniform background, with no correction for its images. Levels are means over the k-points, counted from the perfect crystal's valence edge. One with little share near the defect is the host's. The cell's charge bends the bands, and so shifts them by tenths of an eV or more. A route is a chain of hops that carries Cu on without end, at least partly along the named direction, and its migration barrier is its highest point over that defect's lowest form. Each migration barrier counts from the lowest state in its own cell, so where the boundary binds the mover it can have a higher one than the crystal and still carry more.", "known_errors": "In random cases with a gap, a second search, twice as hard and on another potential, changed the easiest direction's value by 0.14 eV on average (10% of the mean value), and by over 0.1 eV in 2 of 12, and the other direction's by 0.05 eV on average (3% of the mean value), and by over 0.1 eV in 1 of 10. In tests, mostly of metals' grain boundaries, a new search in a cell of about twice the area changed the easiest direction's value by 0.15 eV on average (8% of the mean value), and by over 0.1 eV in 7 of 12, and the other direction's by 0.13 eV on average (6% of the mean value), and by over 0.1 eV in 3 of 11. One ordered boundary or interface at 0 K isn't a real one, which is more disordered and has many routes.", "lab_check": "This sort missed its lab check, of migration barriers in oxides. The mean error of r²SCAN was 2.69 eV for 6 measured activation energies, none in HfO₂ (75% of their size, with all of ours too low). Differences between movers in one oxide were off by 2.33 eV, or 166% of their measured size. A measured one can include the cost of forming the defect, which a migration barrier doesn't.", "clean_boundary": {"method": "r²SCAN", "crystal": "monoclinic", "disorientation_deg": 89.54, "energy_J_m2": 0.725, "excess_volume_A": -0.14, "roomiest_hole_radius_A": 2.13, "roomiest_hole_radius_in_the_bulk_A": 2.03, "repeat_in_coincidence_cells": 1, "found_by": "A search of 1,266 trials on interatomic potentials, ranked by the learned PET-MAD, varied the grains' slide, the boundary's number of atoms and its repeat, at the crystal's composition. r²SCAN relaxed the lowest candidates, and this is the lowest of those that ended soundly, or the simplest that ties with it. Another form lies within 3% of its energy.", "electron's_potential_in_the_upper_grain_over_the_lower_eV": -0.46, "parted_faces": "That work of separation is to the faces that its cut leaves. "}, "gap_of_the_perfect_crystal_eV": {"r²SCAN": 4.59, "HSE06": 5.68, "DD-PBE0": 6.15, "PBEsol": 4.0}, "doubts": ["Some of these results are doubtful; see the notes after them."], "in_the_perfect_crystal": [{"defect": "Cu as an interstitial", "searched": {"PET-MAD": {"starts": 68, "forms": 1, "paths": 56}, "r²SCAN": {"forms": 1, "paths": 1}}, "forms": [{"form": "A", "Cu": {"neighbours_A": {"O": [1.9, 1.96, 1.97]}, "next_atom_beyond_those_A": 2.41, "Voronoi_volume_A3": 10.0, "Bader_charge_e": 0.65}, "levels": {"r²SCAN": {"highest_filled": {"eV": 1.13, "share_near_the_defect": 0.93}, "lowest_empty": {"eV": 4.7, "share_near_the_defect": 0.32}}, "HSE06": {"highest_filled": {"eV": 0.93, "share_near_the_defect": 0.91}, "lowest_empty": {"eV": 5.81, "share_near_the_defect": 0.3}}}, "over_the_lowest_form_eV": {"r²SCAN": 0.0}}], "main_hops": [{"hop": 1, "between_forms": ["A", "A"], "atoms_that_move_A": [["Cu", 3.27]], "Cu_at_the_top": {"neighbours_A": {"O": [1.81, 1.84, 2.0, 2.05]}, "next_atom_beyond_those_A": 2.39, "Voronoi_volume_A3": 9.9, "Bader_charge_e": 0.66}, "levels": {"r²SCAN": {"highest_filled": {"eV": 0.7, "share_near_the_defect": 0.93}, "lowest_empty": {"eV": 4.7, "share_near_the_defect": 0.21}}, "HSE06": {"highest_filled": {"eV": 0.44, "share_near_the_defect": 0.87}, "lowest_empty": {"eV": 5.82, "share_near_the_defect": 0.2}}}, "top_over_its_two_ends_eV": {"r²SCAN": [1.86, 1.86]}, "top_over_the_lowest_form_eV": {"r²SCAN": 1.86}}], "lowest_route_in_any_direction": {"hops_in_a_repeat": 2, "repeat_A": 5.29, "highest_hop": 1, "migration_barrier_eV": {"r²SCAN": 1.86, "HSE06": 1.89, "DD-PBE0": 1.87, "PBEsol": 1.82}}}], "at_the_boundary": [{"defect": "Cu as an interstitial", "searched": {"PET-MAD": {"starts": 224, "forms": 36, "paths": 120}, "r²SCAN": {"forms": 19, "paths": 5, "further_tops_looked_at": 7}}, "forms": [{"form": "A", "Cu": {"height_A": 4.03, "neighbours_A": {"O": [1.87, 1.92, 1.99]}, "next_atom_beyond_those_A": 2.29, "Voronoi_volume_A3": 10.0, "Bader_charge_e": 0.65}, "levels": {"r²SCAN": {"highest_filled": {"eV": 1.19, "share_near_the_defect": 0.92}, "lowest_empty": {"eV": 4.52, "share_near_the_defect": 0.09}}, "HSE06": {"highest_filled": {"eV": 1.06, "share_near_the_defect": 0.91}, "lowest_empty": {"eV": 5.64, "share_near_the_defect": 0.07}}}, "over_the_lowest_form_eV": {"r²SCAN": 0.0}}, {"form": "B", "Cu": {"height_A": 0.8, "neighbours_A": {"O": [1.89, 1.98, 2.01]}, "next_atom_beyond_those_A": 2.48, "Voronoi_volume_A3": 10.1, "Bader_charge_e": 0.68}, "levels": {"r²SCAN": {"highest_filled": {"eV": 1.04, "share_near_the_defect": 0.93}, "lowest_empty": {"eV": 4.5, "share_near_the_defect": 0.16}}}, "over_the_lowest_form_eV": {"r²SCAN": 0.15}}, {"form": "C", "Cu": {"height_A": 0.41, "neighbours_A": {"O": [1.96, 2.11, 2.11, 2.25, 2.28, 2.4]}, "next_atom_beyond_those_A": 2.67, "Voronoi_volume_A3": 9.9, "Bader_charge_e": 0.69}, "atoms_between_sites": ["Cu", "O", "O"], "host_atoms_well_off_their_sites": 2, "levels": {"r²SCAN": {"highest_filled": {"eV": 1.39, "share_near_the_defect": 0.94}, "lowest_empty": {"eV": 4.47, "share_near_the_defect": 0.17}}}, "over_the_lowest_form_eV": {"r²SCAN": 0.45}}, {"form": "D", "Cu": {"height_A": 3.29, "neighbours_A": {"O": [1.9, 1.94, 1.98, 2.22]}, "next_atom_beyond_those_A": 2.69, "Voronoi_volume_A3": 10.1, "Bader_charge_e": 0.65}, "atoms_between_sites": ["Cu", "O", "O", "O"], "host_atoms_well_off_their_sites": 3, "levels": {"r²SCAN": {"highest_filled": {"eV": 0.87, "share_near_the_defect": 0.93}, "lowest_empty": {"eV": 4.42, "share_near_the_defect": 0.32}}}, "over_the_lowest_form_eV": {"r²SCAN": 0.45}}, {"form": "E", "Cu": {"height_A": 3.33, "neighbours_A": {"O": [1.92, 1.94, 1.98, 2.24]}, "next_atom_beyond_those_A": 2.67, "Voronoi_volume_A3": 10.2, "Bader_charge_e": 0.65}, "atoms_between_sites": ["Cu", "O", "O"], "host_atoms_well_off_their_sites": 1, "levels": {"r²SCAN": {"highest_filled": {"eV": 0.79, "share_near_the_defect": 0.93}, "lowest_empty": {"eV": 4.41, "share_near_the_defect": 0.38}}}, "over_the_lowest_form_eV": {"r²SCAN": 0.46}}, {"form": "F", "Cu": {"height_A": 0.39, "neighbours_A": {"O": [1.82, 1.96, 1.98]}, "next_atom_beyond_those_A": 2.33, "Voronoi_volume_A3": 10.3, "Bader_charge_e": 0.63}, "levels": {"r²SCAN": {"highest_filled": {"eV": 0.84, "share_near_the_defect": 0.9}, "lowest_empty": {"eV": 4.47, "share_near_the_defect": 0.19}}}, "over_the_lowest_form_eV": {"r²SCAN": 0.55}}, {"form": "G", "Cu": {"height_A": 3.77, "neighbours_A": {"O": [1.94, 1.98, 2.06]}, "next_atom_beyond_those_A": 2.31, "Voronoi_volume_A3": 10.3, "Bader_charge_e": 0.65}, "levels": {"r²SCAN": {"highest_filled": {"eV": 0.83, "share_near_the_defect": 0.9}, "lowest_empty": {"eV": 4.31, "share_near_the_defect": 0.52}}}, "over_the_lowest_form_eV": {"r²SCAN": 0.67}}], "main_hops": [{"hop": 1, "between_forms": ["B", "F"], "atoms_that_move_A": [["Cu", 2.53]], "Cu_at_the_top": {"height_A": 0.4, "neighbours_A": {"O": [1.91, 1.91, 1.95]}, "next_atom_beyond_those_A": 2.25, "Voronoi_volume_A3": 10.2, "Bader_charge_e": 0.67}, "levels": {"r²SCAN": {"highest_filled": {"eV": 0.63, "share_near_the_defect": 0.91}, "lowest_empty": {"eV": 4.46, "share_near_the_defect": 0.32}}}, "top_over_its_two_ends_eV": {"r²SCAN": [0.76, 0.37]}, "top_over_the_lowest_form_eV": {"r²SCAN": 0.91}}, {"hop": 2, "between_forms": ["G", "E"], "atoms_that_move_A": [["Cu", 3.53], ["O", 0.93]], "Cu_at_the_top": {"height_A": 3.35, "neighbours_A": {"O": [1.82, 1.92, 1.93, 2.12]}, "next_atom_beyond_those_A": 2.43, "Voronoi_volume_A3": 10.3, "Bader_charge_e": 0.67}, "levels": {"r²SCAN": {"highest_filled": {"eV": 0.62, "share_near_the_defect": 0.96}, "lowest_empty": {"eV": 4.43, "share_near_the_defect": 0.56}}}, "top_over_its_two_ends_eV": {"r²SCAN": [1.21, 1.42]}, "top_over_the_lowest_form_eV": {"r²SCAN": 1.88}}, {"hop": 3, "between_forms": ["C", "D"], "atoms_that_move_A": [["Cu", 3.78]], "Cu_at_the_top": {"height_A": 1.6, "neighbours_A": {"O": [1.81, 1.88, 1.93]}, "next_atom_beyond_those_A": 2.22, "Voronoi_volume_A3": 10.0, "Bader_charge_e": 0.66}, "levels": {"r²SCAN": {"highest_filled": {"eV": 0.64, "share_near_the_defect": 0.93}, "lowest_empty": {"eV": 4.43, "share_near_the_defect": 0.36}}}, "top_over_its_two_ends_eV": {"r²SCAN": [1.58, 1.57]}, "top_over_the_lowest_form_eV": {"r²SCAN": 2.02}}, {"hop": 4, "between_forms": ["G", "F"], "atoms_that_move_A": [["Cu", 4.34]], "Cu_at_the_top": {"height_A": 2.27, "neighbours_A": {"O": [1.8, 1.92, 1.95, 2.0]}, "next_atom_beyond_those_A": 2.49, "Voronoi_volume_A3": 9.8, "Bader_charge_e": 0.65}, "levels": {"r²SCAN": {"highest_filled": {"eV": 0.65, "share_near_the_defect": 0.93}, "lowest_empty": {"eV": 4.44, "share_near_the_defect": 0.29}}, "HSE06": {"highest_filled": {"eV": 0.39, "share_near_the_defect": 0.01}, "lowest_empty": {"eV": 5.52, "share_near_the_defect": 0.28}}}, "top_over_its_two_ends_eV": {"r²SCAN": [1.43, 1.55]}, "top_over_the_lowest_form_eV": {"r²SCAN": 2.1}}], "lowest_route_along_[100]": {"hops_in_a_repeat": 6, "repeat_A": {"[100]": 0.87, "normal to [100]": 7.36}, "highest_hop": 4, "migration_barrier_eV": {"r²SCAN": 2.1, "HSE06": 2.13, "DD-PBE0": 2.11, "PBEsol": 2.07}}, "lowest_route_along_the_normal_to_[100]": {"hops_in_a_repeat": 6, "repeat_A": {"[100]": 0.87, "normal to [100]": 7.36}, "highest_hop": 4, "migration_barrier_eV": {"r²SCAN": 2.1, "HSE06": 2.13, "DD-PBE0": 2.11, "PBEsol": 2.07}}}], "result": {"in the perfect crystal": {"migration_barrier_eV": {"r²SCAN": 1.86, "HSE06": 1.89, "DD-PBE0": 1.87, "PBEsol": 1.82}}, "along [100]": {"migration_barrier_eV": {"r²SCAN": 2.1, "HSE06": 2.13, "DD-PBE0": 2.11, "PBEsol": 2.07}}, "along the normal to [100]": {"migration_barrier_eV": {"r²SCAN": 2.1, "HSE06": 2.13, "DD-PBE0": 2.11, "PBEsol": 2.07}}, "easiest_direction_less_the_perfect_crystal_eV": {"r²SCAN": 0.24, "HSE06": 0.24, "DD-PBE0": 0.23, "PBEsol": 0.25}, "agreement": "The methods agree on the sign. In r²SCAN, HSE06, DD-PBE0 and PBEsol the migration barrier is higher along the boundary. They span 0.02 eV, or 8% of the largest. A charged cell gives no segregation energy, so this doesn't say whether the boundary carries more or less than the crystal. A barrier can be higher only because the defect is bound.", "log10_rates": {"about": "The common logarithm of (kT/h) exp(−E/kT), per second, with that migration barrier as E. The prefactor is assumed, and entropies and correlation are left out, so it may be off by a few powers of ten. It's for a defect that is already there.", "at_400_C": {"easiest direction": {"r²SCAN": -2.6, "HSE06": -2.8, "DD-PBE0": -2.7, "PBEsol": -2.4, "spread": 0.4}, "perfect crystal": {"r²SCAN": -0.8, "HSE06": -1.0, "DD-PBE0": -0.9, "PBEsol": -0.5, "spread": 0.5}}, "at_1000_C": {"easiest direction": {"r²SCAN": 5.1, "HSE06": 5.0, "DD-PBE0": 5.1, "PBEsol": 5.2, "spread": 0.2}, "perfect crystal": {"r²SCAN": 6.1, "HSE06": 5.9, "DD-PBE0": 6.0, "PBEsol": 6.2, "spread": 0.3}}}}, "structures": {"of": "Cu as an interstitial, at the boundary, relaxed in r²SCAN", "cell_A": [[9.3556, -7.3571, 0.0], [5.9847, 7.3571, 0.0], [-0.0218, 0.1695, 32.8333]], "boundary_at_z_A": 16.42, "symbols": "O O O Hf O O Hf O O O Hf O Hf O O O Hf O O Hf O O O Hf O Hf O O O Hf O O Hf O O O Hf O Hf O O Hf Hf O O Hf O Hf O O O O Hf O Hf O O Hf O Hf O O O O Hf O Hf O O Hf O Hf O O O O Hf O Hf O O Hf Hf O O O O Hf O Hf O O O Hf O O Hf O O Hf O Hf O O O O Hf O Hf O O Hf O Hf O O O O Hf O Hf O O Hf O Hf O O O O Hf O Hf O O O Hf Hf O O Hf O Hf O O O O Hf O Hf O O Hf O Hf O O O O Hf O Hf O O Hf O Hf O O O O Hf O Hf O O Hf Hf O O O O Hf O Hf O O O Hf O O Hf O O Hf O Hf O O O O Hf O Hf O O Hf O Hf O O O O Hf O Hf O O Hf O Hf O O O O Hf O Hf O O O Hf Hf O O Hf O Hf O O O O Hf O Hf O O Hf O Hf O O O O Hf O Hf O O Hf O Hf O O O O Hf O Hf O O Hf Hf O O O O Hf O Hf O O O Hf O O Hf O O Hf O Hf O O O O Hf O Hf O O Hf O Hf O O O O Hf O Hf O O Hf O Hf O O O O Hf O Hf O Cu", "lowest_form_A": [[0.29, 0.62, 0.23], [1.7, 5.39, 1.12], [0.68, 0.89, 30.3], [5.15, 6.66, 30.52], [4.06, 4.68, 30.62], [3.3, 1.21, 30.68], [4.84, 2.72, 30.76], [1.67, 5.6, 31.04], [1.12, 3.09, 32.28], [4.02, 6.58, 32.41], [2.14, 1.22, 32.44], [3.61, 2.86, 32.51], [2.81, 4.78, 32.51], [5.4, 0.62, 0.23], [6.82, 5.39, 1.12], [5.79, 0.89, 30.3], [10.27, 6.66, 30.52], [9.18, 4.68, 30.62], [8.42, 1.21, 30.68], [9.95, 2.72, 30.76], [6.78, 5.6, 31.04], [6.23, 3.09, 32.28], [9.13, 6.58, 32.41], [7.25, 1.22, 32.44], [8.73, 2.86, 32.51], [7.92, 4.78, 32.51], [10.51, 0.62, 0.23], [11.93, 5.39, 1.12], [10.91, 0.89, 30.3], [15.38, 6.66, 30.52], [14.29, 4.68, 30.62], [13.53, 1.21, 30.68], [15.07, 2.72, 30.76], [11.9, 5.6, 31.04], [11.35, 3.09, 32.28], [14.25, 6.58, 32.41], [12.37, 1.22, 32.44], [13.84, 2.86, 32.51], [13.04, 4.78, 32.51], [3.03, 0.94, 1.43], [4.08, 4.46, 1.45], [4.78, 2.35, 1.47], [5.2, 6.48, 1.65], [1.39, 2.93, 2.32], [0.2, 0.62, 2.7], [2.54, 4.57, 2.96], [3.58, 6.49, 3.2], [2.06, 1.16, 3.35], [3.68, 2.71, 3.37], [0.76, 5.45, 3.47], [0.99, 1.93, 4.92], [3.18, 4.63, 4.99], [4.78, 6.12, 5.05], [3.24, 0.8, 5.15], [4.32, 2.75, 5.41], [1.41, 6.71, 5.96], [5.46, 4.35, 6.04], [1.67, 0.92, 6.66], [2.76, 2.86, 6.91], [2.13, 4.91, 6.89], [3.68, 6.41, 7.04], [5.03, 1.8, 7.22], [0.97, 5.56, 8.48], [2.32, 0.96, 8.69], [3.9, 2.44, 8.78], [3.28, 4.5, 8.78], [4.34, 6.45, 9.06], [0.55, 3.01, 9.67], [4.61, 0.64, 9.74], [1.72, 4.63, 10.21], [2.76, 6.57, 10.57], [1.26, 1.23, 10.62], [2.88, 2.71, 10.69], [5.0, 5.45, 10.82], [5.23, 1.88, 12.26], [2.32, 4.63, 12.32], [3.91, 6.16, 12.4], [2.37, 0.87, 12.55], [3.48, 2.77, 12.76], [5.76, 6.71, 13.09], [4.59, 4.41, 13.41], [0.76, 0.82, 14.13], [1.14, 5.1, 14.51], [1.88, 2.95, 14.32], [2.93, 6.38, 14.36], [4.27, 1.96, 14.62], [5.72, 6.78, 15.54], [3.14, 2.74, 16.07], [2.4, 4.68, 16.17], [3.85, 6.32, 16.19], [1.94, 0.95, 16.16], [4.9, 4.46, 16.24], [4.28, 1.94, 17.54], [1.14, 4.82, 17.89], [2.64, 6.35, 17.93], [1.88, 2.83, 17.97], [0.8, 0.88, 18.07], [5.24, 6.64, 18.24], [4.63, 4.27, 19.02], [3.43, 2.69, 19.42], [2.33, 0.8, 19.62], [3.82, 6.11, 19.73], [2.26, 4.66, 19.83], [5.06, 1.53, 19.92], [5.13, 5.76, 21.24], [2.76, 2.7, 21.42], [1.19, 1.24, 21.52], [2.74, 6.58, 21.61], [1.62, 4.62, 21.85], [0.38, 3.07, 22.23], [4.66, 0.7, 22.63], [4.31, 6.51, 23.08], [3.2, 4.55, 23.29], [3.86, 2.52, 23.38], [2.3, 1.06, 23.48], [0.83, 5.4, 23.66], [5.12, 2.13, 24.92], [3.64, 6.47, 25.1], [2.08, 5.01, 25.22], [2.75, 2.98, 25.29], [1.64, 1.02, 25.52], [1.28, 6.83, 25.95], [5.56, 4.46, 26.35], [4.32, 2.91, 26.75], [3.21, 0.95, 26.97], [4.76, 6.3, 27.08], [3.18, 4.84, 27.16], [0.82, 1.77, 27.33], [0.88, 6.01, 28.66], [3.68, 2.87, 28.75], [2.13, 1.43, 28.86], [3.63, 6.73, 28.96], [2.51, 4.84, 29.17], [1.3, 3.27, 29.52], [8.14, 0.94, 1.43], [9.2, 4.46, 1.46], [9.89, 2.35, 1.47], [10.31, 6.48, 1.66], [6.51, 2.93, 2.32], [5.31, 0.62, 2.7], [7.65, 4.56, 2.96], [8.69, 6.49, 3.2], [7.18, 1.16, 3.35], [8.79, 2.71, 3.37], [5.88, 5.45, 3.48], [6.11, 1.93, 4.92], [8.29, 4.62, 5.0], [9.89, 6.12, 5.06], [8.35, 0.8, 5.16], [9.43, 2.76, 5.42], [6.52, 6.71, 5.97], [10.57, 4.35, 6.04], [6.79, 0.92, 6.66], [7.86, 2.86, 6.92], [7.22, 4.91, 6.92], [8.8, 6.39, 7.04], [10.13, 1.81, 7.23], [6.1, 5.55, 8.51], [7.42, 0.96, 8.7], [8.99, 2.45, 8.79], [8.36, 4.49, 8.82], [9.44, 6.42, 9.06], [5.66, 3.0, 9.7], [9.7, 0.64, 9.75], [6.79, 4.6, 10.31], [7.87, 6.56, 10.58], [6.34, 1.23, 10.66], [7.93, 2.72, 10.75], [10.12, 5.44, 10.83], [10.32, 1.87, 12.27], [7.42, 4.65, 12.38], [9.02, 6.18, 12.39], [7.52, 0.85, 12.54], [8.55, 2.79, 12.77], [10.89, 6.73, 13.08], [9.71, 4.42, 13.41], [5.9, 0.87, 14.09], [6.31, 4.99, 14.3], [7.0, 2.9, 14.29], [8.06, 6.4, 14.33], [9.37, 1.97, 14.62], [10.82, 6.76, 15.54], [8.25, 2.74, 16.07], [7.49, 4.66, 16.1], [8.94, 6.32, 16.16], [7.05, 0.96, 16.17], [10.0, 4.46, 16.25], [9.39, 1.94, 17.54], [6.24, 4.81, 17.83], [7.75, 6.34, 17.91], [6.99, 2.84, 17.96], [5.9, 0.88, 18.08], [10.36, 6.64, 18.26], [9.75, 4.26, 19.03], [8.54, 2.69, 19.42], [7.43, 0.8, 19.63], [8.93, 6.11, 19.73], [7.37, 4.66, 19.82], [10.18, 1.53, 19.92], [10.23, 5.76, 21.24], [7.88, 2.7, 21.42], [6.3, 1.24, 21.52], [7.85, 6.58, 21.61], [6.74, 4.62, 21.84], [5.49, 3.07, 22.23], [9.77, 0.7, 22.63], [9.42, 6.51, 23.08], [8.31, 4.55, 23.29], [8.98, 2.52, 23.39], [7.41, 1.06, 23.48], [5.94, 5.4, 23.65], [10.23, 2.13, 24.93], [8.76, 6.47, 25.1], [7.2, 5.01, 25.21], [7.86, 2.98, 25.29], [6.75, 1.02, 25.52], [6.39, 6.83, 25.95], [10.68, 4.46, 26.35], [9.44, 2.91, 26.75], [8.32, 0.95, 26.97], [9.87, 6.3, 27.08], [8.3, 4.84, 27.16], [5.94, 1.77, 27.33], [6.0, 6.01, 28.66], [8.8, 2.87, 28.75], [7.24, 1.43, 28.86], [8.74, 6.73, 28.96], [7.63, 4.84, 29.17], [6.41, 3.27, 29.52], [13.26, 0.94, 1.43], [14.31, 4.46, 1.45], [15.0, 2.35, 1.47], [15.42, 6.48, 1.65], [11.62, 2.93, 2.32], [10.42, 0.62, 2.7], [12.76, 4.57, 2.96], [13.8, 6.49, 3.2], [12.29, 1.17, 3.35], [13.9, 2.71, 3.37], [10.99, 5.45, 3.48], [11.22, 1.94, 4.92], [13.4, 4.62, 5.0], [15.0, 6.12, 5.05], [13.47, 0.8, 5.15], [14.54, 2.76, 5.41], [11.63, 6.7, 5.98], [15.69, 4.35, 6.03], [11.9, 0.93, 6.66], [12.98, 2.87, 6.92], [12.34, 4.9, 6.92], [13.91, 6.39, 7.05], [15.25, 1.82, 7.22], [11.2, 5.53, 8.52], [12.54, 0.97, 8.7], [14.11, 2.45, 8.79], [13.48, 4.49, 8.84], [14.54, 6.43, 9.07], [10.74, 3.0, 9.71], [14.84, 0.66, 9.73], [11.89, 4.59, 10.31], [12.98, 6.54, 10.59], [11.42, 1.23, 10.66], [13.02, 2.72, 10.76], [15.27, 5.45, 10.84], [15.33, 1.79, 12.23], [12.52, 4.64, 12.39], [14.13, 6.18, 12.4], [12.6, 0.84, 12.57], [13.52, 2.75, 12.8], [15.98, 6.7, 13.15], [14.77, 4.42, 13.5], [10.98, 0.87, 14.11], [11.4, 5.03, 14.32], [12.07, 2.89, 14.32], [13.18, 6.41, 14.34], [14.48, 1.97, 14.62], [15.92, 6.85, 15.61], [13.34, 2.71, 16.08], [12.62, 4.66, 16.11], [14.02, 6.35, 16.18], [12.18, 0.95, 16.17], [15.16, 4.53, 16.24], [14.52, 1.96, 17.53], [11.34, 4.81, 17.84], [12.86, 6.34, 17.92], [12.1, 2.84, 17.96], [11.01, 0.87, 18.08], [15.48, 6.64, 18.3], [14.86, 4.26, 19.03], [13.65, 2.69, 19.42], [12.55, 0.81, 19.63], [14.04, 6.11, 19.74], [12.48, 4.66, 19.82], [15.29, 1.52, 19.92], [15.35, 5.75, 21.25], [12.99, 2.7, 21.42], [11.42, 1.24, 21.52], [12.96, 6.58, 21.62], [11.85, 4.62, 21.84], [10.61, 3.07, 22.23], [14.89, 0.7, 22.63], [14.53, 6.5, 23.08], [13.43, 4.55, 23.29], [14.09, 2.52, 23.39], [12.53, 1.06, 23.48], [11.06, 5.4, 23.65], [15.34, 2.13, 24.92], [13.87, 6.47, 25.1], [12.31, 5.01, 25.21], [12.98, 2.98, 25.29], [11.86, 1.02, 25.52], [11.51, 6.83, 25.95], [15.79, 4.46, 26.35], [14.55, 2.91, 26.75], [13.44, 0.95, 26.97], [14.98, 6.3, 27.08], [13.41, 4.84, 27.16], [11.05, 1.77, 27.33], [11.11, 6.01, 28.66], [13.91, 2.87, 28.75], [12.35, 1.43, 28.86], [13.85, 6.73, 28.96], [12.74, 4.84, 29.17], [11.52, 3.27, 29.52], [0.78, 3.48, 12.38]], "top_of_the_easiest_route_A": [[0.29, 0.62, 0.23], [1.7, 5.39, 1.12], [0.68, 0.89, 30.3], [5.15, 6.66, 30.52], [4.06, 4.68, 30.62], [3.3, 1.21, 30.68], [4.84, 2.72, 30.76], [1.67, 5.6, 31.04], [1.12, 3.09, 32.28], [4.02, 6.58, 32.41], [2.14, 1.22, 32.44], [3.61, 2.86, 32.51], [2.81, 4.78, 32.51], [5.4, 0.62, 0.23], [6.82, 5.39, 1.12], [5.79, 0.89, 30.3], [10.27, 6.66, 30.52], [9.18, 4.68, 30.62], [8.42, 1.21, 30.68], [9.95, 2.72, 30.76], [6.78, 5.6, 31.04], [6.23, 3.09, 32.28], [9.13, 6.58, 32.41], [7.25, 1.22, 32.44], [8.73, 2.86, 32.51], [7.92, 4.78, 32.51], [10.51, 0.62, 0.23], [11.93, 5.39, 1.12], [10.91, 0.89, 30.3], [15.38, 6.66, 30.52], [14.29, 4.68, 30.62], [13.53, 1.21, 30.68], [15.07, 2.72, 30.76], [11.9, 5.6, 31.04], [11.35, 3.09, 32.28], [14.25, 6.58, 32.41], [12.37, 1.22, 32.44], [13.84, 2.86, 32.51], [13.04, 4.78, 32.51], [3.03, 0.94, 1.43], [4.08, 4.46, 1.45], [4.78, 2.35, 1.47], [5.2, 6.48, 1.66], [1.4, 2.93, 2.31], [0.2, 0.62, 2.7], [2.54, 4.57, 2.96], [3.58, 6.49, 3.2], [2.07, 1.16, 3.35], [3.68, 2.71, 3.36], [0.76, 5.44, 3.47], [1.0, 1.94, 4.91], [3.18, 4.62, 4.99], [4.78, 6.12, 5.05], [3.25, 0.8, 5.15], [4.32, 2.76, 5.41], [1.42, 6.71, 5.96], [5.46, 4.35, 6.04], [1.68, 0.92, 6.65], [2.76, 2.86, 6.91], [2.12, 4.91, 6.91], [3.69, 6.4, 7.03], [5.03, 1.8, 7.22], [0.99, 5.56, 8.5], [2.33, 0.97, 8.68], [3.9, 2.45, 8.78], [3.26, 4.5, 8.8], [4.34, 6.43, 9.05], [0.56, 3.01, 9.67], [4.61, 0.65, 9.76], [1.7, 4.6, 10.29], [2.78, 6.56, 10.57], [1.24, 1.24, 10.63], [2.84, 2.74, 10.72], [5.02, 5.42, 10.8], [5.26, 1.91, 12.25], [2.34, 4.65, 12.35], [3.95, 6.19, 12.35], [2.45, 0.87, 12.5], [3.48, 2.79, 12.74], [5.82, 6.74, 13.01], [4.62, 4.43, 13.41], [0.84, 0.87, 14.02], [1.25, 5.01, 14.22], [1.95, 2.9, 14.26], [2.98, 6.41, 14.29], [4.32, 1.96, 14.61], [5.71, 6.69, 15.48], [3.19, 2.73, 16.03], [2.36, 4.64, 16.07], [3.85, 6.27, 16.11], [1.97, 0.94, 16.14], [4.83, 4.4, 16.31], [4.32, 1.95, 17.54], [1.16, 4.74, 17.8], [2.6, 6.37, 17.87], [1.91, 2.8, 17.94], [0.82, 0.85, 18.04], [5.24, 6.62, 18.21], [4.69, 4.25, 19.06], [3.46, 2.69, 19.41], [2.34, 0.81, 19.62], [3.83, 6.09, 19.7], [2.28, 4.66, 19.79], [5.07, 1.51, 19.93], [5.11, 5.78, 21.24], [2.76, 2.71, 21.42], [1.19, 1.24, 21.53], [2.72, 6.58, 21.58], [1.62, 4.62, 21.82], [0.36, 3.08, 22.21], [4.65, 0.7, 22.64], [4.28, 6.52, 23.07], [3.19, 4.56, 23.28], [3.86, 2.53, 23.39], [2.3, 1.08, 23.49], [0.82, 5.4, 23.64], [5.11, 2.13, 24.92], [3.63, 6.47, 25.1], [2.07, 5.01, 25.21], [2.75, 2.99, 25.29], [1.63, 1.03, 25.52], [1.27, 6.83, 25.94], [5.56, 4.46, 26.35], [4.32, 2.91, 26.76], [3.21, 0.96, 26.97], [4.75, 6.3, 27.08], [3.17, 4.84, 27.16], [0.82, 1.78, 27.34], [0.88, 6.01, 28.65], [3.68, 2.88, 28.75], [2.12, 1.43, 28.87], [3.62, 6.73, 28.96], [2.51, 4.84, 29.18], [1.29, 3.27, 29.52], [8.14, 0.94, 1.43], [9.2, 4.46, 1.45], [9.89, 2.35, 1.47], [10.31, 6.48, 1.66], [6.51, 2.93, 2.31], [5.31, 0.62, 2.7], [7.65, 4.56, 2.96], [8.69, 6.49, 3.2], [7.18, 1.16, 3.35], [8.79, 2.71, 3.36], [5.88, 5.45, 3.47], [6.12, 1.94, 4.91], [8.3, 4.62, 4.99], [9.9, 6.12, 5.05], [8.36, 0.8, 5.15], [9.44, 2.76, 5.41], [6.53, 6.71, 5.96], [10.58, 4.35, 6.04], [6.79, 0.92, 6.65], [7.87, 2.86, 6.91], [7.24, 4.91, 6.91], [8.8, 6.4, 7.03], [10.14, 1.8, 7.22], [6.11, 5.55, 8.5], [7.44, 0.97, 8.68], [9.01, 2.45, 8.78], [8.38, 4.5, 8.8], [9.46, 6.44, 9.04], [5.67, 3.01, 9.68], [9.72, 0.65, 9.76], [6.81, 4.6, 10.28], [7.89, 6.56, 10.56], [6.36, 1.24, 10.64], [7.96, 2.74, 10.72], [10.14, 5.42, 10.8], [10.38, 1.92, 12.24], [7.46, 4.65, 12.35], [9.07, 6.19, 12.35], [7.56, 0.88, 12.5], [8.6, 2.79, 12.74], [10.93, 6.75, 13.02], [9.74, 4.43, 13.4], [5.94, 0.88, 14.03], [6.37, 5.0, 14.21], [7.06, 2.88, 14.27], [8.1, 6.42, 14.28], [9.44, 1.97, 14.6], [10.82, 6.73, 15.51], [8.31, 2.76, 16.03], [7.46, 4.66, 16.04], [8.94, 6.32, 16.1], [7.13, 0.94, 16.23], [9.94, 4.44, 16.28], [9.62, 2.0, 17.44], [6.23, 4.81, 17.78], [7.76, 6.31, 17.89], [7.1, 2.88, 17.98], [5.91, 0.85, 18.06], [10.37, 6.67, 18.24], [9.78, 4.34, 19.04], [8.52, 2.91, 19.52], [7.39, 0.77, 19.66], [8.95, 6.17, 19.73], [7.39, 4.72, 19.86], [10.2, 1.69, 19.92], [10.22, 5.76, 21.26], [7.85, 2.73, 21.45], [6.29, 1.23, 21.54], [7.85, 6.6, 21.64], [6.71, 4.65, 21.87], [5.48, 3.08, 22.23], [9.75, 0.7, 22.62], [9.41, 6.51, 23.1], [8.3, 4.56, 23.31], [8.96, 2.52, 23.41], [7.4, 1.06, 23.48], [5.92, 5.41, 23.66], [10.22, 2.12, 24.93], [8.75, 6.48, 25.1], [7.19, 5.01, 25.23], [7.85, 2.98, 25.29], [6.74, 1.02, 25.52], [6.39, 6.84, 25.95], [10.67, 4.46, 26.36], [9.43, 2.91, 26.76], [8.32, 0.95, 26.97], [9.86, 6.3, 27.08], [8.29, 4.84, 27.16], [5.93, 1.77, 27.33], [6.0, 6.01, 28.66], [8.79, 2.87, 28.75], [7.24, 1.43, 28.86], [8.74, 6.73, 28.96], [7.62, 4.84, 29.18], [6.41, 3.27, 29.52], [13.26, 0.94, 1.43], [14.31, 4.46, 1.45], [15.0, 2.35, 1.47], [15.42, 6.48, 1.66], [11.62, 2.93, 2.31], [10.42, 0.62, 2.7], [12.77, 4.57, 2.96], [13.81, 6.49, 3.2], [12.29, 1.16, 3.35], [13.91, 2.71, 3.36], [10.99, 5.44, 3.47], [11.23, 1.94, 4.91], [13.41, 4.62, 4.99], [15.01, 6.12, 5.06], [13.47, 0.8, 5.15], [14.55, 2.76, 5.41], [11.64, 6.71, 5.96], [15.69, 4.35, 6.04], [11.91, 0.92, 6.65], [12.99, 2.86, 6.91], [12.35, 4.91, 6.91], [13.92, 6.4, 7.03], [15.26, 1.8, 7.21], [11.22, 5.56, 8.5], [12.56, 0.97, 8.68], [14.13, 2.45, 8.78], [13.49, 4.5, 8.8], [14.57, 6.44, 9.05], [10.78, 3.01, 9.67], [14.83, 0.65, 9.75], [11.93, 4.6, 10.28], [13.0, 6.56, 10.56], [11.47, 1.24, 10.63], [13.07, 2.74, 10.72], [15.24, 5.42, 10.8], [15.5, 1.92, 12.23], [12.57, 4.66, 12.34], [14.18, 6.2, 12.36], [12.67, 0.87, 12.51], [13.71, 2.8, 12.73], [16.06, 6.74, 13.0], [14.84, 4.44, 13.42], [11.05, 0.88, 14.02], [11.49, 5.01, 14.21], [12.2, 2.92, 14.27], [13.21, 6.45, 14.28], [14.57, 1.95, 14.58], [15.92, 6.69, 15.46], [13.54, 2.83, 16.0], [12.59, 4.69, 16.03], [14.07, 6.27, 16.14], [12.29, 0.96, 16.08], [15.08, 4.33, 16.28], [14.53, 1.9, 17.54], [11.32, 4.84, 17.76], [12.81, 6.29, 17.92], [12.25, 2.92, 17.9], [11.37, 1.07, 17.89], [15.26, 6.31, 18.07], [14.95, 4.15, 19.16], [13.72, 2.63, 19.46], [12.58, 0.81, 19.6], [13.96, 5.9, 19.76], [12.45, 4.57, 19.85], [15.3, 1.42, 19.93], [15.34, 5.77, 21.23], [12.98, 2.66, 21.45], [11.4, 1.24, 21.52], [12.94, 6.54, 21.62], [11.82, 4.6, 21.88], [10.59, 3.07, 22.26], [14.89, 0.7, 22.65], [14.52, 6.5, 23.07], [13.42, 4.54, 23.3], [14.08, 2.52, 23.39], [12.51, 1.06, 23.48], [11.04, 5.4, 23.67], [15.34, 2.13, 24.93], [13.86, 6.47, 25.09], [12.31, 5.01, 25.23], [12.97, 2.98, 25.29], [11.86, 1.02, 25.52], [11.5, 6.83, 25.95], [15.78, 4.46, 26.34], [14.54, 2.91, 26.76], [13.43, 0.95, 26.97], [14.98, 6.3, 27.08], [13.4, 4.84, 27.16], [11.04, 1.76, 27.34], [11.11, 6.01, 28.66], [13.91, 2.88, 28.75], [12.35, 1.43, 28.86], [13.85, 6.73, 28.96], [12.74, 4.84, 29.18], [11.52, 3.27, 29.52], [9.04, 0.63, 18.69]]}, "notes_on_the_results": {"doubts": ["For Cu as an interstitial, at the boundary: the two grains differ in potential, which draws its charge to one side, and which a real boundary's space charge would partly screen."]}, "run_times": ["search for forms and paths on the learned potential PET-MAD (325 atoms): 12,393 s on 16 vCPUs (AMD EPYC).", "r²SCAN relaxations of forms, paths and saddles in the DFT code, 53 runs (325 atoms): 29 to 188 s each on one H100.", "search for forms and paths on the learned potential PET-MAD, 9 runs (241 to 325 atoms): 1 to 4,423 s each on 8 vCPUs (AMD EPYC 9755).", "r²SCAN single point, with a search for lower electronic states, in the DFT code, 14 runs (240 to 325 atoms): 27 to 55 s each on one H100.", "HSE06 stresses of the perfect crystal, for its lattice, in the DFT code (12 atoms): 42 s on 16 vCPUs (AMD EPYC).", "HSE06 single point, with a search for lower electronic states, in the DFT code, 4 runs (241 to 325 atoms): 93 to 178 s each on one H100.", "r²SCAN electronic permittivity of the perfect crystal (12 atoms): 29 s on 16 vCPUs (AMD EPYC).", "DD-PBE0 stresses of the perfect crystal, for its lattice, in the DFT code (12 atoms): 34 s on 16 vCPUs (AMD EPYC).", "DD-PBE0 single point, with a search for lower electronic states, in the DFT code, 4 runs (241 to 325 atoms): 102 to 208 s each on one H100.", "PBEsol stresses of the perfect crystal, for its lattice, in the DFT code (12 atoms): 10 s on 16 vCPUs (AMD EPYC).", "PBEsol single point, with a search for lower electronic states, in the DFT code, 4 runs (241 to 325 atoms): 21 to 33 s each on one H100.", "r²SCAN single point, with a search for lower electronic states, in the DFT code (324 atoms): 44 s on one H200.", "HSE06 single point, with a search for lower electronic states, in the DFT code, 2 runs (240 to 324 atoms): 86 to 144 s each on one H200.", "DD-PBE0 single point, with a search for lower electronic states, in the DFT code, 2 runs (240 to 324 atoms): 99 to 169 s each on one H200.", "PBEsol single point, with a search for lower electronic states, in the DFT code, 2 runs (240 to 324 atoms): 21 to 27 s each on one H200.", "r²SCAN band edges of the perfect crystal (12 atoms): 5 s on 16 vCPUs (AMD EPYC).", "HSE06 band edges of the perfect crystal (12 atoms): 14 s on 16 vCPUs (AMD EPYC).", "DD-PBE0 band edges of the perfect crystal (12 atoms): 16 s on 16 vCPUs (AMD EPYC).", "PBEsol band edges of the perfect crystal (12 atoms): 4 s on 16 vCPUs (AMD EPYC).", "r²SCAN relaxations of forms, paths and saddles in the DFT code, 27 runs (241 atoms): 211 to 2,390 s each on 16 vCPUs (AMD EPYC 9755, Intel Xeon 6975P-C, Intel Xeon Platinum 8488C)."]}